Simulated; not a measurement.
{"formula": "LiYPtSn", "space_group": "F-43m", "property": "band gap under pressure", "method": {"name": "r²SCAN, from cells of slightly less and more volume with the shape and atoms relaxed, at 0 K", "program": "dft", "known_error": "In our tests of r²SCAN on nine mostly stiff crystals without moments, the gap's dE/d ln V was on average 1.0 eV from the measured one and its dE/dP 7 meV per GPa, though a soft crystal's error per GPa can be many times that."}, "notes": ["The slopes leave out spin–orbit coupling, which can change them.", "The remaining notes are on the crystal's structure and ground state.", "In an intermetallic compound, boride, carbide or silicide of a transition metal, the gap in r²SCAN can be too wide as well as too narrow."], "values": {"gap_slope_with_pressure_meV_per_GPa": 24.9, "gap_slope_with_log_volume_eV": -2.54, "least_direct_gap_slope_with_log_volume_eV": -2.84, "hydrostatic_bulk_modulus_GPa": 102}, "structure": {"cell": {"a": 6.704}, "sites": [["Li", "4a", 0, 0, 0], ["Y", "4c", 0.25, 0.25, 0.25], ["Pt", "4b", 0.5, 0.5, 0.5], ["Sn", "4d", 0.75, 0.75, 0.75]], "relaxed_in": "r²SCAN", "starting_structure": "a calculated one from the Open Quantum Materials Database"}, "ground_state": {"method": "r²SCAN", "program": "dft", "energy_above_hull_meV_per_atom": 0, "band_gap_eV": 0.82, "band_gap_with_spin_orbit_eV": 0.85, "magnetic_order": "none"}, "notes_on_the_results": {"notes": ["With 2% less and more volume (steps of 0.02 in ln V), and the shape and atoms relaxed, the pressure changes by +2.14 and −1.95 GPa, which is a bulk modulus of 102 GPa.", "The r²SCAN gap changes by +52 meV when squeezed and by −50 meV when stretched, so dE/d ln V is −2.54 eV and dE/dP is 24.9 meV per GPa.", "The least direct gap changes by +57 meV when squeezed and by −57 meV when stretched, so its dE/d ln V is −2.84 eV and its dE/dP is 27.9 meV per GPa."]}, "run_times": {"this_property": ["r²SCAN relaxation in a fixed cell, 3 runs (4 atoms, 8×8×8 k-mesh, 1 step): 6 s each on 4 vCPUs (Intel Xeon), summing to 18 s.", "r²SCAN single point with band energies, 3 runs (4 atoms, 7×7×7 k-mesh, bands at 22 k-points): 5 to 6 s each on 4 vCPUs (Intel Xeon), summing to 17 s.", "Together these used 2.3 vCPU-minutes."]}}